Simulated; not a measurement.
{"formula": "EuRu4Sb12", "space_group": "Im-3", "property": "sound speeds, the Debye temperature, and rough estimates of the thermal conductivity", "method": {"name": "Christoffel's equation for sound, starting from the crystal as relaxed in revPBE+D3", "program": "dft", "run_in": "revPBE+D3", "by_quantity": ["Debye temperature, longitudinal speed of sound, transverse speed of sound: revPBE+D3, from the elastic constants"], "in_general": "The elastic constants, from strained cells in the ground state's own method, give the speeds and the Debye temperature. Cahill's model gives the conductivity of a glass, and Slack's formula a rough one for the crystal, with no scattering calculated and the anharmonicity guessed from Poisson's ratio. In our test on 51 measured crystals, with r²SCAN's elastic constants, Slack's was typically off by a factor of 2.6, either way. The ground state's own program gives the stresses. Our own scripts fit the elastic constants to them, and apply the published formulas."}, "values": {"longitudinal_sound_speed_of_a_polycrystal_in_km/s": 4.53, "shear_sound_speed_of_a_polycrystal_in_km/s": 2.43, "Debye_mean_of_the_sound_speeds_in_km/s": 2.69, "highest_sound_speed_in_any_direction_in_km/s": 4.91, "lowest_sound_speed_in_any_direction_in_km/s": 2.14, "acoustic_impedance_of_a_polycrystal_in_MRayl": 38.6, "Debye_temperature_from_the_elastic_constants_in_K": 281, "least_lattice_thermal_conductivity_at_300_K_by_Cahill's_model_in_W/(m_K)": 0.6, "lattice_thermal_conductivity_at_300_K_by_Slack's_formula_in_W/(m_K)": null}, "structure": {"cell": {"a": 9.229}, "sites": [["Eu", "2a", 0, 0, 0], ["Ru", "8c", 0.25, 0.25, 0.25], ["Sb", "24g", 0, 0.1577, 0.3427]], "relaxed_in": "revPBE+D3", "starting_structure": "a calculated one from the Materials Project"}, "notes_on_the_results": {"notes": ["Sound, from the elastic constants by the DFT code's revPBE+D3: in a polycrystal 4.53 km/s lengthwise and 2.43 in shear, from a bulk modulus of 108 GPa, a shear modulus of 50.4 GPa and a density of 8.52 g/cm³. Its acoustic impedance is 38.6 MRayl.", "The three waves' speeds in km/s are 4.91, 2.14 and 2.14 along a. Over all directions they range from 2.14 to 4.91.", "Debye temperature: 281 K, from a mean speed of 2.69 km/s, which is over the single crystal's directions and weights the slowest waves most.", "Cahill's model gives 0.60 W/(m K) at 300 K for the conductivity that its lattice would have as a glass, which is roughly the least that it could have.", "In revPBE+D3 it is a metal, whose electrons carry and scatter heat, so Slack's estimate is left out."]}, "run_times": {"this_calculation": ["revPBE+D3 relaxation in a fixed cell for the elastic constants, 2 runs (34 atoms, 7×7×7 k-mesh, spin-polarised, 5 steps): 7.1 to 8.9 min each on 32 vCPUs (AMD EPYC).", "revPBE+D3 relaxation in a fixed cell for the elastic constants (34 atoms, 7×7×7 k-mesh, spin-polarised, 3 steps): 1.8 min on 16 vCPUs (AMD EPYC).", "Together these used 9.0 vCPU-hours."]}}